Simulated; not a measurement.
{"compound": "Ga2(C10H22N2O2)(Me)4", "formula": "C14H34Ga2N2O2", "g_per_mol": 401.9, "ligands_with_charges_guessed_from_their_bond_lengths": {"C10H22N2O2": "CC(C)(C)N([O-])CCN([O-])C(C)(C)C, bound by 2 N and 2 O to 2 metal atoms", "Me": "[CH3-], bound by 1 C"}, "crystal": "The start is a measured structure (at 153 K, Bösing et al., 2008, doi:10.1039/b718268f; COD 7003668). As it's used here, it's in C2/c and is made of molecules, with 2 C14H34Ga2N2O2 in a primitive cell.", "method": "Plane-wave PAW DFT in VASP 6.6.1, at 520 eV, without spin–orbit coupling. rev-vdW-DF2 relaxed the crystal, with its cell and in its starting symmetry unless a mode at Γ proved clearly unstable, and the free molecule. r²SCAN-D4, r²SCAN+rVV10 and, in all but the dearest crystals, PBE0-D4 are single points on those structures. The compound is taken to stay this crystal and to evaporate whole: melting, other crystal forms, the loss of a ligand and decomposition weren't calculated, so a value doesn't show that it can be sublimed. Each molecule is in a cube that keeps it over 9 Å from its images, with a dipole correction. The crystal's k-mesh is 2×2×1 for its energies, in a primitive cell of 7.5×8.2×17.3 Å, and repeats over at least 10.5 Å for its relaxation. PBE0's exact exchange is cut off at 7 Å in both phases. No larger or smaller molecule was tried in the vapour. Its vibrations weren't calculated, so it has no vapour pressure, and the crystal's stability is untested.", "known_errors": ["In a check against measurements, rev-vdW-DF2 met our marks for enthalpies and temperatures, but missed our mark for changes between like compounds. They're mostly halides, carbonyls, cyclopentadienyls and β-diketonates, with no amide or alkoxide. Some vibrations, single points and gases' shapes were redone after its first scores.", "On 69 measured crystals the enthalpy's mean error was 13% in rev-vdW-DF2, 13% in r²SCAN-D4, 19% in r²SCAN+rVV10 and 11% in PBE0-D4, with biases of +8%, +3%, +17% and +3%. Part of that is the measurements', as two of one compound differ by 13% on average, in the 39 that have several. In rev-vdW-DF2 the change between 92 like pairs was off by 14 kJ/mol (81% of its mean size), with the right sign in 40 of the 53 changes of 10 kJ/mol or more.", "On 29, the kelvins at which a measured pressure is reached were off by 8%, 12%, 8% and 12%, in that order of methods, and the pressures by a mean 1.0, 1.6, 1.0 and 1.7 powers of ten. For the 16 metal-organics, hypothetical packings included, log10 of the calculated pressure over the measured one averaged +1.2, +1.9, +0.1 and +2.4, and 9 M(acac)3's entropies of sublimation were 12 to 20% too high, which r²SCAN+rVV10's high enthalpies offset.", "Hypothetical packings were off by 24% in 25 enthalpies and 15% in 6 temperatures, in rev-vdW-DF2. The worst temperature, ZrBr4's, was off by -44%.", "A second DFT program, our DFT code, repeated 44 early crystals' static energies on the same structures. It differed by a mean 1.5% in r²SCAN+rVV10, but was always lower in rev-vdW-DF2: by 4 to 7% for compounds with carbon, and by up to 18% for halides.", "In small crystals, 680 eV (six tested) or finer grids (five) moved the static energies by 0.6% at most. Another 3 Å on the least vacuum and the mesh's least repeat (eleven) moved them by up to 0.3%, or 2% in SbI3. A larger cell for the vibrations moved six crystals' entropies by up to 1.6%, and their lowest optical modes by up to 7%, but in 39 whose first cell had forces of over 0.04 eV/Å it moved the entropy by up to 6%, and in 17 of those a low mode by 10 to 58%. ", "For a random 30 early molecules of over 35 atoms, a longer search of the gas's shapes, from another seed, gained at most 0.6 kJ/mol (0.3% of the static energy). "], "spin": {"net_unpaired_electrons": "0", "about": "No other spin of the crystal's own molecule was calculated."}, "sublimation": [{"change": "Ga2(C10H22N2O2)(Me)4, crystal → Ga2(C10H22N2O2)(Me)4, gas", "static_energy_kJ_per_mol": {"rev-vdW-DF2": 116.8, "r²SCAN-D4": 107.1, "r²SCAN+rVV10": 120.5, "PBE0-D4": 104.4, "range": "16.1 kJ/mol, 14% of their mean size"}, "enthalpy_at_298_K_kJ_per_mol_guessed_as_2RT_less": {"rev-vdW-DF2": 111.9, "r²SCAN-D4": 102.1, "r²SCAN+rVV10": 115.5, "PBE0-D4": 99.5, "range": "16.0 kJ/mol, 15% of their mean size"}}], "parts_of_the_first_static_energy_kJ_per_mol": {"parting_the_rigid_molecules_in_rev-vdW-DF2": 122.1, "their_relaxing_in_the_gas_in_rev-vdW-DF2": -5.3, "the_D4_term_of_r²SCAN-D4": 72.1, "the_D4_term_of_PBE0-D4": 113.0}, "in_rev-vdW-DF2": {"mean_bonds_Å": {"measured": {"Ga–O": 1.9, "Ga–C": 1.971, "Ga–N": 2.088}, "relaxed_crystal": {"Ga–O": 1.934, "Ga–C": 1.981, "Ga–N": 2.116}, "gas": {"Ga–O": 1.93, "Ga–C": 1.978, "Ga–N": 2.123}}, "crystal": {"density_g_per_cm3": 1.418, "short_contacts_between_molecules_Å": {"C···H": 2.74, "H···H": 2.29, "O···C": 3.35, "Ga···C": 3.77}, "space_group": "C2/c", "hall_symbol": "-C 2yc", "cell_Å_and_degrees": [14.653, 7.459, 17.29, 90.0, 95.081, 90.0], "fractional_sites": "Ga 0.5559 0.6020 0.8488; O 0.6052 0.6146 0.7488; N 0.9341 0.2383 0.8088; C 0.9018 0.3899 0.9325; C 0.7752 0.3520 0.8260; C 0.8389 0.0857 0.9006; C 0.9546 0.4079 0.7685; C 0.8619 0.2680 0.8666; C 0.6346 0.7522 0.9223; C 0.5249 0.3460 0.8607; H 0.8536 0.3934 0.9778; H 0.9112 0.5294 0.9139; H 0.9679 0.3395 0.9591; H 0.7228 0.3583 0.8678; H 0.7483 0.2704 0.7761; H 0.7858 0.4899 0.8060; H 0.7849 0.1040 0.9405; H 0.8988 0.0266 0.9343; H 0.8140 0.9914 0.8547; H 0.9581 0.5191 0.8103; H 0.8967 0.4334 0.7246; H 0.7069 0.7193 0.9157; H 0.6224 0.7281 0.9834; H 0.6250 0.8964 0.9102; H 0.5760 0.2634 0.8340; H 0.5234 0.3050 0.9218; H 0.9574 0.8231 0.8292"}, "gas": {"Ga2(C10H22N2O2)(Me)4": {"search": "The learned potential OrbMol-v2 relaxed 24 shaken starts, with any groups turned, and no other isomer tried. DFT relaxed the shape that it has in the crystal's start, and the potential's lowest. They ended within 0.3 kJ/mol.", "ligand_atoms_at_bonding_distance": "Ga has 2 C and 1 N and 1 O (×2)", "dipole_D": 4.09, "structure_Å": "Ga -0.476 -1.171 1.482; Ga -0.349 0.667 -1.797; O 0.400 -1.518 -0.203; O -1.197 1.030 -0.101; N -0.459 0.921 1.126; N 1.162 -0.492 -0.858; C -1.077 3.296 1.698; C -2.637 1.401 2.199; C -0.540 1.641 3.525; C 2.920 -0.186 -2.617; C 1.398 -2.159 -2.671; C 3.165 -2.019 -0.902; C 0.934 1.371 0.859; C 1.830 0.319 0.195; C -1.168 1.830 2.140; C 2.179 -1.212 -1.755; C 0.778 -1.573 2.976; C -2.264 -1.946 1.233; C 0.474 2.339 -2.498; C -1.664 -0.456 -2.731; H -0.058 3.701 1.791; H -1.731 3.905 2.338; H -1.413 3.400 0.657; H -3.113 1.501 1.217; H -3.164 2.041 2.923; H -2.736 0.358 2.531; H -1.101 2.254 4.246; H 0.510 1.965 3.574; H -0.597 0.594 3.857; H 3.598 -0.728 -3.293; H 3.537 0.510 -2.030; H 2.226 0.402 -3.235; H 2.110 -2.685 -3.325; H 0.693 -1.607 -3.310; H 0.834 -2.894 -2.086; H 3.770 -2.659 -1.561; H 2.619 -2.662 -0.197; H 3.860 -1.376 -0.341; H 1.413 1.639 1.813; H 0.870 2.278 0.238; H 2.676 0.861 -0.253; H 2.228 -0.383 0.944; H 1.324 -2.498 2.730; H 0.240 -1.744 3.921; H 1.521 -0.779 3.149; H -2.145 -2.945 0.785; H -2.822 -2.058 2.174; H -2.843 -1.324 0.536; H -0.221 3.172 -2.309; H 0.641 2.283 -3.585; H 1.435 2.586 -2.021; H -2.655 0.010 -2.616; H -1.457 -0.559 -3.806; H -1.696 -1.451 -2.267"}}}, "run_times": ["r²SCAN single point on a molecule, to choose its spin, in VASP (54 atoms): 173 s on 16 vCPUs (AMD EPYC).", "rev-vdW-DF2 relaxation of a crystal and its cell in VASP (108 atoms): 1,263 s on 16 vCPUs (AMD EPYC).", "single points on a crystal, up to r²SCAN+rVV10, in VASP (108 atoms): 503 s on 16 vCPUs (AMD EPYC).", "single points on a crystal, up to PBE0, in VASP (108 atoms): 7,484 s on 16 vCPUs (AMD EPYC).", "rev-vdW-DF2 single point on a molecule in its crystal's shape, in VASP (54 atoms): 117 s on 16 vCPUs (AMD EPYC).", "a search of a molecule's shapes, with the learned potential OrbMol-v2 (54 atoms): 123 s on 8 vCPUs (Intel Xeon).", "rev-vdW-DF2 relaxation of a molecule in VASP, 2 runs (54 atoms): 680 to 1,207 s each on 16 vCPUs (AMD EPYC).", "single points on a molecule, up to r²SCAN+rVV10, in VASP (54 atoms): 491 s on 16 vCPUs (Intel Xeon).", "single points on a molecule, up to PBE0, in VASP (54 atoms): 606 s on 16 vCPUs (AMD EPYC)."]}